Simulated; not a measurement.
{"formula": "Au5InGa", "space_group": "P4/mmm", "property": "plasma frequency and Fermi velocity", "method": {"name": "r²SCAN", "program": "The DFT code and BoltzTraP2 26.3.1", "known_error": "In our tests on 28 metals, its plasma frequencies missed the measured ones by 13% in the median and were mostly too high, most of all in the magnets Fe and FeSn, at 1.7 and 2.6 times the measured."}, "notes": ["BoltzTraP2 interpolated the bands from 952 irreducible k-points. The sums over the Fermi surface are at 300 K, without spin–orbit coupling. The plasma frequency is Drude's, unscreened. All electrons are taken to have one mean free path λ, which isn't calculated. Correlations that make electrons heavier are left out."], "structure": {"cell": {"a": 4.299, "c": 7.058}, "sites": [["Au", "1a", 0, 0, 0], ["Au", "4i", 0, 0.5, 0.2877], ["In", "1c", 0.5, 0.5, 0], ["Ga", "1d", 0.5, 0.5, 0.5]], "relaxed_in": "r²SCAN", "starting_structure": "a calculated one from the Alexandria database"}, "values": {"plasma_frequency_eV": 7.79, "rms_fermi_velocity_1e5_m_per_s": 11.9, "resistivity_times_mean_free_path_1e-16_ohm_m2": 9.92, "lowest_plasma_frequency_eV": 7.64, "highest_plasma_frequency_eV": 7.86, "resistivity_times_mean_free_path_along_best_axis_1e-16_ohm_m2": 9.72, "resistivity_times_mean_free_path_along_worst_axis_1e-16_ohm_m2": 10.3}, "ground_state": {"method": "r²SCAN", "program": "dft", "energy_above_hull_meV_per_atom": 49, "magnetic_order": "none"}, "notes_on_the_results": {"notes": ["The plasma frequency is 7.86 eV in the ab plane and 7.64 along c, with a root mean square of 7.79. On their own k-mesh, these sums have 0.30 states per eV and atom at the Fermi level.", "The resistivity times λ is 9.72 × 10⁻¹⁶ Ω m² in the ab plane and 10.3 along c, with a harmonic mean of 9.92."]}, "run_times": {"this_property": ["r²SCAN single point with band energies, 2 runs (7 atoms, 384 k-points): 15 s (bands at 72 k-points) and 15 s (bands at 160 k-points) on 4 vCPUs (AMD EPYC).", "r²SCAN single point with band energies, 5 runs (7 atoms, 384 k-points): from 9 s (bands at 360 k-points) to 19 s (bands at 320 k-points) on 16 vCPUs (AMD EPYC), summing to 73 s.", "BoltzTraP2, band interpolation and Boltzmann transport, 4 runs (7 atoms, 5 bands): from 9 s (360 irreducible k-points) to 16 s (72 irreducible k-points) on 4 vCPUs (AMD EPYC), summing to 50 s.", "Together these used 25 vCPU-minutes."]}}